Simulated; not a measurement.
{"material": "P-3m1 PtTe₂(0001) on Pm-3m FeNi₃(110)", "family": "joints between two conductors", "design": {"substrate": "FeNi3", "film": "PtTe2", "fit": 1}, "method": "One abrupt interface between two stoichiometric slabs in vacuum, at 0 K, with the film strained to the substrate. Indices are on the axes of each space group's standard setting. Each crystal was relaxed beforehand in r²SCAN+rVV10 in VASP. The learned potential PET-MAD ranked its faces and endings, and with D3 chose the arrangement, and but for magnetic metals and some other magnets set the film's thinning and inner displacements and each slab's far face, which DFT holds as they are. r²SCAN+rVV10 in our DFT code (PAW, 480 eV, dipole correction) relaxed up to 6 Å on each side of the interface, and the same atoms of each slab alone, for up to three pairs of endings. The values are those of the pair with the highest work of separation less the cost of its two cuts, which is the potential's less what the bare slabs gain in DFT.", "check_against_measurements": {"summary": "The works were compared with published values for 30 pairs. The 6 pairs of solid elements, whose values rest on estimated surface energies, were 0.27 J/m² off (root mean square), but the 24 of a metal on a carbide, nitride or boride, mostly measured as liquid drops and then raised by 28% (the median by which the solid metals' calculated surface energies exceed their liquids' measured surface tensions), were 1.3 J/m² too high on average, and their differences hardly beat predicting none (1.15 against 1.26 J/m²). The work functions of 41 faces, nearly all of elements, were 0.31 eV off, and 0.11 eV too low on average. Works between other compounds, and the distance, are unchecked. About a fifth of the library was added after this comparison: most of its magnets, ordered alloys and semimetals, every crystal of over 24 atoms, and those with Pr, Nd or a noble gas.", "properties": {"work of separation": {"bar": "missed, with an error in a change of 1.18 J/m², against a bar of 0.45 and 1.44 for predicting no change", "least_change_taken_as_resolved": "1.45 J/m²"}, "contact potential": {"bar": "missed, with an error in a change of 0.41 eV, against a bar of 0.30 and 0.82 for predicting no change", "least_change_taken_as_resolved": "0.45 eV"}}}, "warnings": ["Nothing tests how far the two crystals would react in time, or whether this interface could be grown. Other faces, endings or oxygen contents can give very different values."], "substrate": {"formula": "FeNi3", "space_group": "Pm-3m", "lattice_lengths_A": [3.505, 3.505, 3.505], "face": "(110)", "cells_in_the_ending": 1, "outer_planes_before_relaxing": "Ni₂, FeNi at 1.2 Å, Ni₂ at 2.5 Å", "on_the_relaxed_bare_face": "each element's outermost atom lies at a depth of 0.0 Å for Ni and 1.1 Å for Fe", "bare_work_function_eV": 4.43}, "film": {"formula": "PtTe2", "space_group": "P-3m1", "lattice_lengths_A": [4.042, 4.042, 5.304], "face": "(0001)", "cells_in_the_ending": 1, "outer_planes_before_relaxing": "Te, Pt at 1.4 Å, Te at 2.7 Å", "on_the_relaxed_bare_face": "each element's outermost atom lies at a depth of 0.0 Å for Te and 1.4 Å for Pt", "note": "The lattice lengths are the unstrained crystal's, and the bare levels the strained film's.", "bare_work_function_eV": 4.48}, "fit": "5 cells of PtTe₂(0001) on 4 of FeNi₃(110), with [1-100] along [001], in 69.5 Å² and 125 atoms; the film is strained by +0.1% and −1.9% in the plane and +1.7% along its normal", "values": {"work_of_separation_J_per_m2": 2.11, "shortest_distance_across_A": 2.48, "contact_potential_eV": 0.04}, "standard_errors": {}, "definitions": {"work_of_separation_J_per_m2": "The energy to part the interface into two relaxed slabs, with the film still strained.", "shortest_distance_across_A": "The shortest distance between an atom of the substrate and one of the film.", "contact_potential_eV": "The film's work function less the substrate's, on the bare faces that join."}, "search": ["the learned potential PET-MAD, with D3's dispersion, relaxed 32 placings of 2 pairs of endings, and has a work of separation of 2.37 J/m² for this one", "FeNi₃ ends, before relaxing and in one cell of its face, in Ni₂, FeNi at 1.2 Å, Ni₂ at 2.5 Å", "PtTe₂ ends, before relaxing and in one cell of its face, in Te, Pt at 1.4 Å, Te at 2.7 Å", "the potential has no spin, and was given Cr in place of Fe", "in the search, ferromagnetic FeNi₃ kept its bulk's structure throughout"], "other_endings": ["in the same DFT with FeNi₃ ending in FeNi, Ni₂ at 1.2 Å, FeNi at 2.5 Å, which ranks 0.37 J/m² behind: contact potential +0.34 eV and work of separation 1.72 J/m², with a bare work function of 4.14 eV for FeNi₃ and Te–Ni nearest across (its joined cell's furthest atom, of Pt, moved 0.24 Å)"], "bonding": "shortest distance across 2.48 Å (Te–Ni, the film's atom first); contacts within 1.17 times their covalent radii and 0.7 Å of both atoms' shortest: Te–Ni 24.5 per nm² at 2.48–2.95 Å, Te–Fe 2.9 per nm² at 2.84–2.85 Å", "structure": {"cell_A": [[-7.009, 0.0, 0.0], [-3.505, -9.913, 0.0], [0.0, 0.0, 40.32]], "symbols": "Fe Ni Ni Ni Fe Ni Ni Ni Fe Ni Ni Ni Fe Ni Ni Ni Fe Ni Ni Ni Fe Ni Ni Ni Fe Ni Ni Ni Fe Ni Ni Ni Fe Ni Ni Ni Fe Ni Ni Ni Fe Ni Ni Ni Fe Ni Ni Ni Fe Ni Ni Ni Fe Ni Ni Ni Fe Ni Ni Ni Fe Ni Ni Ni Fe Ni Ni Ni Fe Ni Ni Ni Fe Ni Ni Ni Fe Ni Ni Ni Te Pt Te Te Pt Te Te Pt Te Te Pt Te Te Pt Te Te Pt Te Te Pt Te Te Pt Te Te Pt Te Te Pt Te Te Pt Te Te Pt Te Te Pt Te Te Pt Te Te Pt Te", "substrate_atoms": 80, "positions_from_the_learned_potential_A": [[-7.01, -2.48, 6.93], [-7.01, -0.0, 6.93], [-5.26, -1.24, 8.17], [-5.26, -3.72, 8.17], [-7.01, -4.96, 9.41], [-7.01, -2.48, 9.41], [-5.26, -3.72, 10.65], [-5.26, -1.24, 10.65], [-7.01, -2.48, 11.89], [-7.01, -4.96, 11.89], [-5.26, -1.24, 13.13], [-5.26, -3.72, 13.13], [-7.01, -4.96, 14.37], [-7.01, -2.48, 14.37], [-5.26, -3.72, 15.61], [-5.26, -1.24, 15.61], [-7.01, -2.48, 16.84], [-7.01, -4.96, 16.84], [-5.26, -1.24, 18.08], [-5.26, -3.72, 18.08], [-3.5, -2.48, 6.93], [-3.5, -0.0, 6.93], [-1.75, -1.24, 8.17], [-1.75, -3.72, 8.17], [-3.5, -4.96, 9.41], [-3.5, -2.48, 9.41], [-1.75, -3.72, 10.65], [-1.75, -1.24, 10.65], [-3.5, -2.48, 11.89], [-3.5, -4.96, 11.89], [-1.75, -1.24, 13.13], [-1.75, -3.72, 13.13], [-3.5, -4.96, 14.37], [-3.5, -2.48, 14.37], [-1.75, -3.72, 15.61], [-1.75, -1.24, 15.61], [-3.5, -2.48, 16.84], [-3.5, -4.96, 16.84], [-1.75, -1.24, 18.08], [-1.75, -3.72, 18.08], [-7.01, -7.43, 6.93], [-7.01, -4.96, 6.93], [-5.26, -6.2, 8.17], [-5.26, -8.67, 8.17], [-3.5, 0.0, 9.41], [-7.01, -7.43, 9.41], [-5.26, -8.67, 10.65], [-5.26, -6.2, 10.65], [-7.01, -7.43, 11.89], [-3.5, 0.0, 11.89], [-5.26, -6.2, 13.13], [-5.26, -8.67, 13.13], [-3.5, 0.0, 14.37], [-7.01, -7.43, 14.37], [-5.26, -8.67, 15.61], [-5.26, -6.2, 15.61], [-7.01, -7.43, 16.84], [-3.5, 0.0, 16.84], [-5.26, -6.2, 18.08], [-5.26, -8.67, 18.08], [-3.5, -7.43, 6.93], [-3.5, -4.96, 6.93], [-8.76, -6.2, 8.17], [-8.76, -8.67, 8.17], [0.0, 0.0, 9.41], [-3.5, -7.43, 9.41], [-8.76, -8.67, 10.65], [-8.76, -6.2, 10.65], [-3.5, -7.43, 11.89], [0.0, 0.0, 11.89], [-8.76, -6.2, 13.13], [-8.76, -8.67, 13.13], [0.0, 0.0, 14.37], [-3.5, -7.43, 14.37], [-8.76, -8.67, 15.61], [-8.76, -6.2, 15.61], [-3.5, -7.43, 16.84], [0.0, 0.0, 16.84], [-8.76, -6.2, 18.08], [-8.76, -8.67, 18.08], [-5.97, -3.0, 33.39], [-4.79, -1.02, 31.99], [-7.11, -1.02, 30.61], [-5.9, -3.0, 27.92], [-4.72, -1.01, 26.54], [-7.04, -1.01, 25.16], [-5.74, -3.03, 22.58], [-4.59, -1.01, 21.3], [-7.03, -1.03, 19.83], [-2.47, -4.98, 33.39], [-1.28, -3.0, 31.99], [-3.61, -3.0, 30.61], [-2.39, -4.98, 27.92], [-1.21, -2.99, 26.54], [-3.54, -3.0, 25.16], [-2.33, -4.98, 22.52], [-1.09, -3.01, 21.26], [-3.51, -2.89, 19.66], [-9.48, -8.95, 33.39], [-8.29, -6.97, 31.99], [-3.61, -6.97, 30.61], [-9.4, -8.94, 27.92], [-8.22, -6.96, 26.54], [-3.54, -6.96, 25.16], [-9.26, -8.92, 22.65], [-8.1, -6.95, 21.25], [-3.51, -7.08, 19.65], [-5.97, -6.97, 33.39], [-4.79, -4.98, 31.99], [-7.11, -4.98, 30.61], [-5.9, -6.96, 27.92], [-4.72, -4.98, 26.54], [-7.04, -4.98, 25.16], [-5.75, -6.93, 22.58], [-4.63, -4.98, 21.1], [-7.05, -4.98, 19.65], [-2.47, -1.02, 33.39], [-4.79, -8.95, 31.99], [-7.11, -8.95, 30.61], [-2.39, -1.01, 27.92], [-4.72, -8.94, 26.54], [-7.04, -8.94, 25.16], [-2.25, -1.04, 22.65], [-4.59, -8.96, 21.29], [-7.03, -8.93, 19.83]], "relaxed_positions_A": [[-7.01, -2.48, 6.93], [-7.01, 0.0, 6.93], [-5.26, -1.24, 8.17], [-5.26, -3.72, 8.17], [-7.01, -4.96, 9.41], [-7.01, -2.48, 9.41], [-5.26, -3.72, 10.65], [-5.26, -1.24, 10.65], [-7.01, -2.48, 11.89], [-7.01, -4.96, 11.89], [-5.26, -1.24, 13.13], [-5.26, -3.72, 13.13], [-7.01, -4.96, 14.37], [-7.0, -2.47, 14.37], [-5.26, -3.72, 15.59], [-5.25, -1.24, 15.62], [-6.99, -2.46, 16.88], [-7.01, -4.96, 16.81], [-5.22, -1.23, 18.12], [-5.28, -3.74, 18.03], [-3.5, -2.48, 6.93], [-3.5, 0.0, 6.93], [-1.75, -1.24, 8.17], [-1.75, -3.72, 8.17], [-3.5, -4.96, 9.41], [-3.5, -2.48, 9.41], [-1.75, -3.72, 10.65], [-1.75, -1.24, 10.65], [-3.5, -2.48, 11.89], [-3.5, -4.96, 11.89], [-1.75, -1.24, 13.12], [-1.75, -3.72, 13.13], [-3.5, -4.96, 14.38], [-3.51, -2.48, 14.36], [-1.74, -3.71, 15.6], [-1.76, -1.24, 15.58], [-3.51, -2.49, 16.84], [-3.49, -4.96, 16.82], [-1.79, -1.24, 17.98], [-1.74, -3.73, 18.05], [-7.01, -7.43, 6.93], [-7.01, -4.96, 6.93], [-5.26, -6.2, 8.17], [-5.26, -8.67, 8.17], [-3.5, 0.0, 9.41], [-7.01, -7.43, 9.41], [-5.26, -8.67, 10.65], [-5.26, -6.2, 10.65], [-7.01, -7.43, 11.89], [-3.5, 0.0, 11.89], [-5.26, -6.19, 13.13], [-5.26, -8.68, 13.13], [-3.5, -0.0, 14.38], [-7.0, -7.44, 14.37], [-5.25, -8.68, 15.62], [-5.26, -6.19, 15.59], [-6.99, -7.45, 16.88], [-3.5, 0.02, 16.83], [-5.28, -6.17, 18.04], [-5.22, -8.69, 18.12], [-3.5, -7.43, 6.93], [-3.5, -4.96, 6.93], [-8.76, -6.2, 8.17], [-8.76, -8.67, 8.17], [0.0, 0.0, 9.41], [-3.5, -7.43, 9.41], [-8.76, -8.67, 10.65], [-8.76, -6.2, 10.65], [-3.5, -7.43, 11.89], [0.0, 0.0, 11.89], [-8.76, -6.2, 13.13], [-8.76, -8.67, 13.12], [0.0, -0.0, 14.38], [-3.51, -7.43, 14.36], [-8.77, -8.67, 15.58], [-8.75, -6.21, 15.6], [-3.52, -7.43, 16.84], [0.0, -0.02, 16.83], [-8.75, -6.18, 18.05], [-8.8, -8.68, 17.99], [-5.97, -3.01, 33.37], [-4.78, -1.02, 31.96], [-7.11, -1.02, 30.59], [-5.89, -3.0, 27.9], [-4.71, -1.02, 26.52], [-7.04, -1.02, 25.13], [-5.75, -3.02, 22.57], [-4.59, -1.0, 21.29], [-7.09, -1.02, 19.77], [-2.46, -4.99, 33.37], [-1.28, -3.0, 31.96], [-3.6, -3.0, 30.59], [-2.39, -4.98, 27.9], [-1.21, -3.0, 26.52], [-3.53, -3.0, 25.13], [-2.29, -4.98, 22.54], [-1.08, -3.01, 21.26], [-3.53, -2.93, 19.66], [-9.47, -8.95, 33.37], [-8.29, -6.97, 31.96], [-3.6, -6.97, 30.59], [-9.4, -8.95, 27.9], [-8.22, -6.96, 26.52], [-3.53, -6.96, 25.13], [-9.27, -8.93, 22.62], [-8.09, -6.95, 21.25], [-3.52, -7.04, 19.65], [-5.97, -6.97, 33.37], [-4.78, -4.99, 31.96], [-7.11, -4.99, 30.59], [-5.89, -6.96, 27.9], [-4.71, -4.98, 26.52], [-7.04, -4.98, 25.13], [-5.75, -6.94, 22.57], [-4.62, -4.98, 21.17], [-7.04, -4.98, 19.62], [-2.46, -1.02, 33.37], [-4.78, -8.95, 31.96], [-7.11, -8.95, 30.59], [-2.39, -1.02, 27.9], [-4.71, -8.95, 26.52], [-7.04, -8.95, 25.13], [-2.26, -1.03, 22.63], [-4.59, -8.96, 21.29], [-7.09, -8.94, 19.76]], "largest_force_eV_per_A": 0.044}, "run_times": ["structure search with the learned potential PET-MAD and D3 (125 atoms): 147 s on 16 vCPUs (AMD EPYC).", "r²SCAN+rVV10 relaxation of a slab in our DFT code, 5 runs (45 to 125 atoms): 60 to 1,498 s each on 16 vCPUs (AMD EPYC).", "r²SCAN+rVV10 single point of a slab in our DFT code, 2 runs (125 atoms): 902 to 1,540 s each on 60 vCPUs (Intel Xeon).", "r²SCAN+rVV10 single point of a slab in our DFT code, 3 runs (45 to 80 atoms): 58 to 221 s each on 16 vCPUs (AMD EPYC, Intel Xeon)."]}